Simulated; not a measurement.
{"formula": "AgBiMgTe3", "space_group": "P2_1/m", "property": "plasma frequency and Fermi velocity", "method": {"name": "r²SCAN+rVV10", "program": "The DFT code and BoltzTraP2 26.3.1", "known_error": "In our tests on 28 metals, its plasma frequencies missed the measured ones by 13% in the median and were mostly too high, most of all in the magnets Fe and FeSn, at 1.7 and 2.6 times the measured."}, "notes": ["The remaining notes are on the crystal's structure and ground state.", "r²SCAN+rVV10 puts Cu's and Ag's filled d levels too high, so such a compound's gap is typically 0.6 to 1.1 eV too narrow, and can close."], "caution": "Some of these results are doubtful; see the notes after them.", "values": {"plasma_frequency_eV": null, "rms_fermi_velocity_1e5_m_per_s": null, "resistivity_times_mean_free_path_1e-16_ohm_m2": null}, "structure": {"cell": {"a": 8.613, "b": 4.519, "c": 9.347, "beta": 104.34}, "sites": [["Ag", "2e", 0.0916, 0.25, 0.024], ["Bi", "2e", 0.2035, 0.25, 0.6868], ["Mg", "2e", 0.7003, 0.25, 0.6813], ["Te", "2e", 0.0848, 0.25, 0.3577], ["Te", "2e", 0.5744, 0.25, 0.3681], ["Te", "2e", 0.726, 0.25, 0.9828]], "relaxed_in": "r²SCAN+rVV10", "starting_structure": "a calculated one from the Alexandria database"}, "ground_state": {"method": "r²SCAN+rVV10", "program": "dft", "energy_above_hull_meV_per_atom": 96, "magnetic_order": "none"}, "notes_on_the_results": {"notes": ["BoltzTraP2 interpolated the bands from 3388 irreducible k-points. The sums over the Fermi surface are at 300 K, without spin–orbit coupling. The plasma frequency is Drude's, unscreened. All electrons are taken to have one mean free path λ, which isn't calculated. Correlations that make electrons heavier are left out. The figures below failed a check, so they are only a guide, and aren't given as values.", "The plasma frequency is 0.36 eV along b, 0.16 at 18° from [101] and 0.12 at 13° from [10−1], with a root mean square of 0.24. The root-mean-square velocity is 2.80 × 10⁵ m/s. On their own k-mesh, these sums have 0.008 states per eV and atom at the Fermi level.", "The resistivity times λ is 1300 × 10⁻¹⁶ Ω m² along b, 5300 at 3° from the normal to the bc plane and 6500 at 3° from c, with a harmonic mean of 2700. A product of over 999 isn't given as a value, since it is only rough, and the k-mesh's noise can make it far too low.", "With under 0.02 states per eV and atom at the Fermi level the sums are unsure, since the k-meshes may miss or misjudge such small pockets of carriers. The valence and conduction bands overlap by next to nothing, if at all, so the number of carriers depends strongly on the temperature.", "A plasma frequency under 0.2 eV may be mostly the k-mesh's noise.", "The remaining notes are on the crystal's structure and ground state.", "Spin–orbit coupling takes the ground state's density of states at the Fermi level from 0.01 to 0.06 per eV per atom."]}, "run_times": {"this_property": ["r²SCAN+rVV10 single point with band energies, 11 runs (12 atoms, 72 k-points): from 13 s (bands at 64 k-points) to 62 s (bands at 1,129 k-points) on 16 vCPUs (AMD EPYC), summing to 6.6 min.", "BoltzTraP2, band interpolation and Boltzmann transport, 4 runs (12 atoms): from 2 s (2 bands, 64 irreducible k-points) to 7 s (3 bands, 1,208 irreducible k-points) on 4 vCPUs (AMD EPYC), summing to 14 s.", "BoltzTraP2, band interpolation and Boltzmann transport (12 atoms, 3 bands, 3,388 irreducible k-points): 34 s on 32 vCPUs (AMD EPYC).", "Together these used 2.1 vCPU-hours."]}}